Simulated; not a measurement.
{"formula": "NiAsS", "space_group": "P2_13", "property": "Bader charges", "method": {"name": "r²SCAN, with Bader's analysis of the density", "program": "our DFT code", "known_error": "In our tests on over 100 crystals, our DFT code's and VASP's mean charges of an element differed by 0.01 e in the median, and by about 0.3 e at most, in perchlorates, where our DFT code's match a calculation with all the electrons."}, "notes": ["A Bader charge is not an oxidation state: in a salt it's usually smaller, and in an alloy it also counts how the atoms share the space.", "Our own script averages the atoms' charges, and gives any maximum of the density on a bond between two like atoms of a non-metal or metalloid to those atoms.", "Electrons between the atoms, as in an electride, count as an atom's unless the density has a maximum there."], "caution": "The crystal's structure or ground state is in some doubt; see the notes after the results.", "structure": {"cell": {"a": 5.676}, "sites": [["Ni", "4a", 0.2553, 0.2553, 0.2553], ["As", "4a", 0.6311, 0.6311, 0.6311], ["S", "4a", 0.8649, 0.8649, 0.8649]], "relaxed_in": "r²SCAN", "starting_structure": "a measured one from the Crystallography Open Database"}, "values": {"mean_charges_e": {"Ni": 0.38, "As": 0.27, "S": -0.64}, "mean_basin_volumes_Å3": {"Ni": 10.8, "As": 17.0, "S": 17.9}}, "ground_state": {"method": "r²SCAN", "program": "our DFT code", "energy_above_hull_meV_per_atom": 0, "magnetic_order": "ferromagnetic", "kind_of_order_is_decided_in_this_method": false}, "notes_on_the_results": {"notes": ["The remaining notes are on the crystal's structure and ground state.", "The magnetic order is undecided, since the lowest states are too close to rank with confidence. DFT often gives a metal weak moments that the real one lacks, so this one's may not be real."]}, "run_times": {"this_property": ["Our DFT code, r²SCAN single point with Bader charges (12 atoms, 432 k-points, spin-polarised): 10 min on 4 vCPUs (Intel Xeon)."]}}